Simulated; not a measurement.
{"formula": "Na2ZnSi2O6", "space_group": "Fdd2", "property": "quasiparticle band gap", "method": {"name": "G₀W₀ from r²SCAN with the DFT code's correction for the incomplete basis and the self-energy's off-diagonal terms, without phonons or spin–orbit coupling, but for the values that name the coupling", "program": "The DFT code, with the basis correction and the off-diagonal terms from", "known_error": "In our tests on 8 compounds of Zn, G₀W₀ from r²SCAN with the basis correction and the self-energy's diagonal alone missed 4 measured band gaps by 0.3 eV on average (by 11% in the median) and by 0.6 at worst, and was too wide in 3 and too narrow in 1. It lay from 0.13 eV below to 1.20 eV above the 4 measured optical gaps, which excitons can lower, and differed from them by 18% in the median. Spin–orbit coupling was included in those tests. This record also has the off-diagonal terms, which usually narrow the gaps of Zn's oxides. With them and with spin–orbit coupling, in 3 compounds of Zn, G₀W₀ from r²SCAN missed 3 measured band gaps by 0.2 eV on average (by 9% in the median) and by 0.3 at worst, and was too wide in 2 and too narrow in 1."}, "notes": ["For the gap with spin–orbit coupling, each band edge is moved as the coupling moves it in r²SCAN.", "Excitons absorb light below this gap: by some tens of meV in a covalent semiconductor, by up to several tenths of an eV in an oxide, and by 1 to 4 eV where molecular ions or separate groups, such as NO₂⁻ or VO₄³⁻, hold them.", "Coordinates of k are in the reciprocal axes of the conventional cell."], "caution": "Some of these results are doubtful; see the notes after them.", "values": {"band_gap_eV": 7.54, "gap_type": "indirect, but nearly direct", "valence_top_at": "zone-boundary point k = (0, 1, 0)", "conduction_bottom_at": "Γ", "least_direct_gap_eV": 7.56, "least_direct_gap_at": "Γ", "numerical_error_eV": 0.26, "quasiparticle_weight_at_valence_top": 0.8, "quasiparticle_weight_at_conduction_bottom": 0.87, "gap_between_the_same_states_in_r²SCAN_eV": 4.67, "gap_between_the_same_states_with_bare_exchange_eV": 14.5, "band_gap_with_spin_orbit_eV": 7.53, "least_direct_gap_with_spin_orbit_eV": 7.56}, "structure": {"cell": {"a": 7.11, "b": 21.394, "c": 7.393}, "sites": [["Na", "16b", 0.0178, 0.1726, 0], ["Zn", "8a", 0, 0, 0.0242], ["Si", "16b", 0.0357, 0.1668, 0.548], ["O", "16b", 0.0275, 0.2677, 0.1326], ["O", "16b", 0.0473, 0.4216, 0.6524], ["O", "16b", 0.0963, 0.1184, 0.7143]], "relaxed_in": "r²SCAN", "starting_structure": "a measured one from the Crystallography Open Database"}, "ground_state": {"method": "r²SCAN", "program": "dft", "energy_above_hull_meV_per_atom": 0, "band_gap_eV": 4.61, "magnetic_order": "none"}, "notes_on_the_results": {"notes": ["At their nearest, the two edges' k-points lie 0.29 Å⁻¹ apart.", "Other k-points, in another valley or along a flat band, lie so near an edge in energy that whether the gap is direct is too close to tell. Taken at face value, the valence band is 0.03 eV lower at Γ than at the zone-boundary point k = (0, 1, 0).", "In r²SCAN the valence-band top is at a point near k = (0.88, 0, 0), where G₀W₀'s band is too near its own top to tell which is higher.", "On 25 k-points, with the screening and the empty bands cut off at 100 eV, G₀W₀'s gap is an unconverged 6.96 eV between the two states that form the edges with the basis correction, but before the bands mix. Extrapolating the mesh, from 9 and 25 points, changes that by −0.01 eV. The DFT code's own correction for the incomplete basis, taken from two further runs on that finer mesh, one without it and one with it and with the program's own choice of bands and screening cutoff, changes it by +0.64 eV. The self-energy's off-diagonal terms, which let the bands mix, are from one more run on that mesh, and change the gap by −0.05 eV. An edge lies between the mesh's points, where the correction is interpolated. The numerical error is about ±0.26 eV, mostly from the basis. The basis's share of that error isn't measured for this crystal, but is taken as 40% of the correction, and at least 0.25 eV. That of the mixing isn't estimated, and is left out.", "Leaving out phonons usually makes so wide a gap wider than the real one, but G₀W₀ itself can fall short here, and the two errors then partly cancel: against measured gaps with the phonons' narrowing removed, G₀W₀ from r²SCAN (with an extrapolated basis) was 0.3 eV too narrow in MgO and 0.9 in LiF.", "Where r²SCAN mixes Zn's filled 3d levels into the valence top, the off-diagonal terms can undo part of that and raise the top, though no second code has checked by how much.", "The weights Z, the gaps between the same states and any remark on the bands' order are for the states before they mix.", "The compact d levels of Zn converge very slowly with the basis in GW, so where they form a band edge, the gap rests on the DFT code's correction for that basis, and may be off by a few tenths of an eV. Its accuracy isn't established for Zn, where the error may be larger.", "Spin–orbit coupling changes r²SCAN's gap by under 0.02 eV.", "The quasiparticle equation is linearised, but for the off-diagonal terms' effect, which is the difference between its roots with and without them. The weights Z are from the runs without the basis correction.", "The DFT code gives the quasiparticle levels and their correction for the basis, and our own scripts extrapolate them in k-points and interpolate them onto a denser mesh of k-points."]}, "run_times": {"this_property": ["G₀W₀@r²SCAN quasiparticle energies with their ground state (22 atoms, 9 k-points, 712 bands, 100 eV screening cutoff): 70 s on 4 vCPUs (Intel Xeon).", "G₀W₀@r²SCAN quasiparticle energies with their ground state (22 atoms, 25 k-points, 712 bands, 100 eV screening cutoff): 27 s on 16 vCPUs (AMD EPYC).", "r²SCAN single point with band energies, 2 runs (22 atoms, 48 k-points): 16 s (bands at 1 k-point) and 19 s (bands at 11 k-points) on 4 vCPUs.", "G₀W₀@r²SCAN quasiparticle energies without the basis correction, with their ground state (22 atoms, 25 k-points, 712 bands, 100 eV screening cutoff): 9.7 min on 4 vCPUs (Intel Xeon).", "G₀W₀@r²SCAN quasiparticle energies with the basis correction, with their ground state (22 atoms, 25 k-points, 441 bands, 100 eV screening cutoff): 6.0 min on 4 vCPUs (Intel Xeon).", "G₀W₀@r²SCAN quasiparticle energies with the basis correction and off-diagonal terms, with their ground state (22 atoms, 25 k-points, 441 bands, 100 eV screening cutoff): 2.9 min on 4 vCPUs (Intel Xeon).", "r²SCAN+SOC single point with band energies (22 atoms, 48 k-points, with a search for the band edges over many further k-points): 27 s on 16 vCPUs (Intel Xeon).", "Together these used 96 vCPU-minutes."]}}